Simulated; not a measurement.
{"formula": "NaF", "space_group": "Fm-3m", "property": "the cohesive energy, and the share of it that comes from correlation", "method": {"name": "AFQMC on cohesion, starting from the crystal as relaxed in r²SCAN", "program": "Our DFT code; VASP 6.6.1", "as_run": ["Our DFT code calculated the energy by auxiliary-field quantum Monte Carlo (AFQMC) for the structure that r²SCAN relaxed, in a supercell of 8 atoms at one k-point, with a basis made from PBEsol's orbitals. VASP carried it to the infinite crystal by the random-phase approximation (RPA) on Hartree–Fock orbitals."], "by_quantity": ["cohesive energy: AFQMC"], "in_general": "Auxiliary-field quantum Monte Carlo (AFQMC), without a constraint, in a supercell of up to 168 electrons, carried to the infinite crystal by Hartree–Fock and the random-phase approximation (RPA). It leaves out vibrations and spin–orbit coupling. Our DFT code does the random walk, with harder atomic datasets than a ground state's, at their own cutoff. VASP gives Hartree–Fock and the RPA. Our own scripts choose the supercells, extrapolate in the basis and the k-mesh, and add the parts.", "caveats": ["The error is judged from tests against measurements, the walk's noise and the supercell's shape."]}, "notes": ["Our DFT code calculated the energy by auxiliary-field quantum Monte Carlo (AFQMC) for the structure that r²SCAN relaxed, in a supercell of 8 atoms at one k-point, with a basis made from PBEsol's orbitals. VASP carried it to the infinite crystal by the random-phase approximation (RPA) on Hartree–Fock orbitals.", "The error is judged from tests against measurements, the walk's noise and the supercell's shape. Much of it cancels between two forms of one formula, whose corrections have differed by about 0.02 eV per atom in our runs. The walk had 182 orbitals, and was carried to a complete basis by walking with more for each electron in a cell of 2 atoms."], "caution": "Some of these results are doubtful; see the notes after them.", "structure": {"cell": {"a": 4.594}, "sites": [["Na", "4a", 0, 0, 0], ["F", "4b", 0.5, 0.5, 0.5]], "relaxed_in": "r²SCAN", "starting_structure": "a measured one from the Crystallography Open Database"}, "values": {"cohesive_energy_by_AFQMC_in_eV_per_atom": 4.01, "correction_by_AFQMC_to_the_cohesive_energy_in_eV_per_atom": 0.08, "share_of_the_cohesive_energy_that_comes_from_correlation_in_%": 28}, "notes_on_the_results": {"notes": ["Cohesive energy by AFQMC: 4.01 ± 0.06 eV per atom, from free atoms that are calculated in the same way, without zero-point motion.", "r²SCAN itself gives 3.93 eV per atom, so the correction by AFQMC is 0.08 ± 0.06.", "That correction is under twice its error, so it doesn't quite settle whether the two methods disagree.", "On the same structure, Hartree–Fock gives 2.88 eV per atom, and with the RPA's correlation on its orbitals it gives 3.77. The walk adds 0.24 to that, since the RPA overstates the free atoms' correlation more than the crystal's. So correlation gives 28 ± 1% of the cohesive energy."], "on_the_method": {"uncertainty_of_the_calculation": {"cohesive energy": "0.06 eV per atom"}}}, "run_times": {"this_calculation": ["Our DFT code, PBEsol ground state (2 atoms, 150 k-points): 1 s on 4 vCPUs (Intel Xeon).", "Our DFT code, free-projection AFQMC energy with its PBEsol orbitals (8 atoms, 1 k-point, 56 correlated electrons, 182 orbitals, statistical error of 0.8 meV per atom): 11 min on 32 vCPUs (Intel Xeon).", "Our DFT code, free-projection AFQMC energy with its PBEsol orbitals, 3 runs (2 atoms, 1 k-point, 14 correlated electrons): from 10 s (46 orbitals, statistical error of 1.4 meV per atom) to 1.9 min (161 orbitals, statistical error of 1.7 meV per atom) on 16 vCPUs (Intel Xeon), summing to 2.9 min."]}}